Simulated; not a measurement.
{"formula": "NaSr3Sb2H", "space_group": "Immm", "property": "Mössbauer parameters", "of": {"nucleus": "121Sb"}, "method": {"name": "r²SCAN+rVV10", "program": "dft", "known_error": "In our tests its isomer shifts missed 16 measured ones by 0.5 mm/s on average, and its quadrupole couplings missed 83 measured ones of various elements, three of them Sb's, by 10% in the median."}, "notes": ["The parameters are for atoms at rest. Velocities are for the γ ray of 37.13 keV. The coupling is eQVzz, for the ground level's tabulated quadrupole moment Q of −543 mb (Stone, IAEA, INDC(NDS)-0833, 2021).", "The isomer shift is against InSb, from the density at the nucleus by a straight line that is fitted to the measured shifts of 16 sites. In our tests that line put InSb itself at +0.47 mm/s, and not at zero. How well it ranks similar crystals hasn't been tested.", "Spin–orbit coupling is left out, which can move the gradients at and beside Sb. In our tests it moved some heavy elements' by next to nothing, and Bi's in Bi₂Se₃ by over half.", "The remaining notes are on the crystal's structure and ground state.", "The gap in r²SCAN+rVV10 is typically 20 to 30% too narrow, by our tests."], "values": {"sites": {"Sb": {"isomer_shift_mm_per_s": 1.57, "quadrupole_coupling_mm_per_s": -2.18, "Vzz_1e21_V_per_m2": 4.97, "asymmetry": 0.56, "Vzz_axis": "along b"}}}, "structure": {"cell": {"a": 4.739, "b": 4.923, "c": 17.55}, "sites": [["Na", "2a", 0, 0, 0], ["Sr", "2c", 0.5, 0.5, 0], ["Sr", "4j", 0.5, 0, 0.1741], ["Sb", "4j", 0.5, 0, 0.3649], ["H", "2b", 0, 0.5, 0.5]], "relaxed_in": "r²SCAN+rVV10", "starting_structure": "a calculated one from the Alexandria database"}, "ground_state": {"method": "r²SCAN+rVV10", "program": "dft", "energy_above_hull_meV_per_atom": 0, "magnetic_order": "none"}, "notes_on_the_results": {"notes": ["By Löwdin's projections, Sb's valence shell holds 1.48 s and 4.15 p electrons, of which the p orbital along the axis of Vzz holds 1.37 electrons, and the two across it 1.39 each on average. These counts move charge from anions to cations, so they compare only between sites with like neighbours, and to about 0.03 electron. In our tests an imbalance of under 0.2 electron followed the gradient poorly. In a few test crystals an s electron was worth about −19 mm/s of shift, and a p electron +1."]}, "run_times": {"this_property": ["r²SCAN+rVV10 single point with electric field gradients (7 atoms, 240 k-points): 10 s on 4 vCPUs (AMD EPYC).", "r²SCAN+rVV10 single point (7 atoms, 240 k-points): 22 s on 4 vCPUs (Intel Xeon).", "Together these used 2.1 vCPU-minutes."]}}